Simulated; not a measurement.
{"material": "amorphous SiO₂/largely crystalline HfO₂ with an oxide layer of 50% C and 50% Ta", "family": "dipole layers between amorphous silica and largely crystalline hafnia", "design": {"dopant": "Ta", "codopant": "C", "share": 50}, "added_cations_1e14_per_cm2": {"C": 3.63, "Ta": 3.63}, "method": "Learned potentials made this structure. NEP89 quenched the two films, and PET-MAD relaxed them, and then, with every mass set to 25 u, melted the middle of the stack at 5000 K, held it at 3200 K for 4.5 ps, cooled it to 1400 K in 9 ps and then to 100 K, and relaxed it. r²SCAN at 500 eV (PAW, Γ point, dipole correction) then relaxed it for up to 12 steps, towards 0.12 eV/Å. Atoms tagged 0 stayed where the potentials put them, and those tagged 2 moved as one body. The undoped stacks' and crystalline oxides' values were calculated beforehand in the DFT code, with the same PAW files. A threshold shift is the vacuum step of a blank, which is the same stack with a layer of HfO₂, less this stack's. In trials with C alone, no chain of bonds joined the silica to the hafnia in 12 of 16 cells. The shift of such a cell is that of two separate faces with the oxide between them, and not of a bonded gate stack. About half of the carbon was free CO₂.", "check_against_measurements": "This method missed its check: for six elements, differences between mean shifts were 0.32 V off, where 0.25 was allowed and predicting no change gives 0.44. That supports a large change's direction, and not its size. The other quantities are unchecked.", "limits": "There is no silicon channel, gate metal or fixed charge, and the layer was put at the interface by hand. The potentials have no explicit long-range electrostatics. PET-MAD's energies favour large dipoles more than r²SCAN's do, so it probably exaggerates differences between layers. The slab's free faces can set its gap. The melt's height is fixed by an assumed volume for each oxide, which the added thickness mostly repeats.", "note": "This is one small glass. Its step scatters from glass to glass by 0.6 to 1.2 V, depending on the layer, so only the mean of many is a prediction. A state's shares are as the DFT code divides it among the atoms, and another division would give other shares.", "zero_of_the_shifts": "The blank only adds HfO₂ to HfO₂, which should shift nothing, yet its vacuum step lies 0.26 ± 0.05 V from that of the stack with no layer, for an unknown cause. So the zero of these shifts is unsure by about that much, and those from the blank were mostly more negative than the measured ones.", "threshold_shift_of_all_cells_V": {"mean": -0.28, "standard_error": 0.088, "cells": 122, "mean_from_the_stack_with_no_layer": -0.017}, "r2SCAN": {"vacuum_step_hafnia_less_silica_eV": 0.713, "slab_gap_eV": 3.363, "highest_filled_state_shares": {"O": 0.95, "Si": 0.0, "Hf": 0.05, "Ta": 0.0, "C": 0.0}, "lowest_empty_state_shares": {"O": 0.67, "Si": 0.31, "Hf": 0.0, "Ta": 0.0, "C": 0.02}, "threshold_shift_V": -1.597, "largest_force_left_eV_per_angstrom": 0.339, "dopants": {"C": {"effective_coordination_number": 2.0, "oxygen_bond_angstrom": 1.161, "share_of_its_oxygens_on_Si": 0.0, "share_of_its_oxygens_on_Hf": 0.0}, "Ta": {"effective_coordination_number": 4.83, "oxygen_bond_angstrom": 1.93, "share_of_its_oxygens_on_Si": 0.0, "share_of_its_oxygens_on_Hf": 0.83}}, "Si_O_Si_bridges": 48, "oxygens_on_one_Si": 0, "O_O_bonds": 0}, "structure_from_the_learned_potentials": {"cell_angstrom": [10.5, 10.5, 30.0], "elements": "O Si O O O O Si O O O Si O O Si O O Si Si Si O O Si O O O Si Si O Si O O O Si O O Si Si O O Si O Si O Si O O O O Si Si O O Si O O Si O O Si O O O O O O O Si O O O Si O O O Hf O O O O O Hf O O Hf O O Hf O O O Hf O O O Hf O O O Hf O Hf O O O O O O O O O O O Hf O O Hf Hf Hf O O Hf O O Hf Hf Hf Hf Hf Hf Hf O O O Hf Hf Hf O O O O O O Hf O O O Ta O O Ta C O Ta C O Ta O O O O O O O C O O O C O O", "tags": "01001000101100110111010010110011010010011000100000010010000101110110111111221222111211221221211221211122211212222211212222212122211111112111121211111111111111111111111111", "positions_angstrom": [[7.891, 5.193, 6.321], [9.342, 1.791, 10.374], [6.822, 0.282, 8.051], [1.609, 0.13, 8.001], [1.857, 1.593, 10.296], [0.536, 1.276, 5.88], [8.693, 3.921, 6.985], [8.406, 7.182, 8.022], [3.521, 9.013, 11.98], [0.491, 7.145, 7.915], [8.83, 4.692, 10.094], [7.812, 1.702, 9.872], [2.058, 3.404, 5.371], [9.74, 7.282, 8.961], [9.7, 6.091, 10.106], [7.077, 8.962, 9.939], [4.563, 2.6, 8.26], [2.381, 8.0, 11.397], [3.288, 5.129, 11.459], [7.319, 5.043, 10.616], [5.439, 8.671, 7.754], [9.974, 9.354, 11.19], [3.94, 5.146, 5.232], [1.858, 6.798, 5.642], [3.051, 5.242, 9.858], [4.308, 0.776, 5.931], [6.042, 6.01, 10.937], [0.922, 8.724, 11.685], [6.03, 9.64, 8.905], [7.02, 7.79, 5.848], [6.042, 9.855, 12.2], [3.944, 1.122, 11.896], [7.302, 1.797, 8.317], [9.84, 8.732, 9.692], [4.41, 7.724, 5.486], [0.564, 7.515, 6.318], [7.107, 8.748, 11.551], [9.622, 7.086, 5.69], [4.414, 2.258, 5.182], [3.165, 2.251, 11.012], [9.828, 0.512, 11.296], [1.221, 1.483, 8.804], [6.127, 2.892, 8.357], [3.434, 6.524, 5.968], [4.897, 5.205, 11.783], [3.928, 3.719, 7.305], [5.436, 10.142, 5.574], [4.317, 1.161, 7.523], [8.194, 6.815, 6.442], [3.628, 3.622, 5.716], [8.135, 2.38, 7.033], [2.538, 6.48, 12.08], [0.884, 2.815, 6.3], [3.536, 6.479, 7.578], [10.133, 1.536, 8.999], [1.424, 10.497, 6.379], [8.848, 4.271, 8.546], [2.868, 0.084, 5.643], [5.616, 8.594, 6.137], [9.471, 3.369, 10.884], [0.703, 9.109, 6.061], [6.572, 7.251, 11.842], [2.814, 3.611, 11.876], [4.826, 10.161, 9.888], [10.112, 3.799, 6.212], [4.087, 2.672, 9.778], [3.665, 6.575, 9.153], [1.507, 2.741, 7.816], [5.245, 6.603, 9.634], [8.652, 8.881, 12.049], [4.565, 10.161, 11.5], [2.79, 7.799, 9.82], [7.465, 9.694, 15.105], [8.746, 9.211, 19.929], [10.085, 0.653, 23.288], [8.338, 10.037, 23.002], [3.343, 3.318, 20.864], [6.586, 9.715, 24.813], [8.336, 7.313, 22.809], [8.333, 2.063, 22.802], [6.776, 1.077, 15.074], [5.022, 5.931, 19.021], [8.203, 1.249, 19.196], [4.835, 8.567, 24.39], [0.173, 6.139, 18.629], [4.887, 1.639, 15.399], [1.334, 8.569, 24.394], [1.334, 4.79, 23.004], [5.007, 0.714, 19.177], [4.834, 10.038, 22.999], [8.334, 3.314, 24.388], [6.705, 3.364, 20.684], [8.336, 4.788, 23.002], [0.727, 2.372, 14.686], [8.186, 7.388, 20.71], [3.086, 2.022, 24.758], [3.09, 7.273, 24.766], [7.468, 4.395, 17.218], [6.585, 5.902, 23.293], [8.772, 6.896, 16.402], [2.965, 10.135, 19.316], [1.564, 1.41, 18.981], [4.833, 4.79, 23.003], [6.582, 7.274, 24.761], [6.584, 2.022, 24.756], [2.888, 6.128, 21.064], [7.978, 6.31, 18.974], [4.831, 7.314, 22.806], [6.49, 3.071, 13.582], [4.833, 2.064, 22.802], [10.081, 2.021, 24.761], [1.334, 10.039, 23.001], [3.084, 0.653, 23.287], [1.332, 7.316, 22.812], [6.414, 8.48, 20.682], [8.719, 2.63, 20.745], [8.336, 8.566, 24.392], [8.316, 2.468, 17.409], [3.084, 9.715, 24.814], [1.331, 2.066, 22.804], [4.833, 3.314, 24.388], [10.086, 9.713, 24.817], [10.082, 7.271, 24.77], [1.045, 5.51, 20.358], [10.084, 5.904, 23.296], [1.636, 2.398, 20.772], [1.333, 3.316, 24.39], [6.587, 0.651, 23.286], [3.084, 5.904, 23.295], [10.154, 10.496, 19.087], [0.036, 3.709, 21.037], [3.983, 8.56, 19.65], [6.519, 0.796, 21.229], [6.506, 4.722, 19.125], [4.729, 7.056, 20.602], [4.999, 2.218, 20.633], [6.584, 4.462, 24.816], [6.612, 6.008, 21.141], [9.942, 6.329, 21.182], [3.441, 0.189, 17.392], [2.796, 7.65, 16.825], [10.084, 4.462, 24.818], [6.792, 10.11, 19.612], [3.083, 4.462, 24.818], [1.166, 9.326, 19.332], [1.53, 3.942, 19.045], [9.197, 5.511, 17.665], [10.275, 4.057, 16.857], [6.81, 8.934, 17.851], [8.087, 8.697, 16.582], [6.788, 4.16, 13.897], [8.303, 2.171, 15.408], [1.167, 2.856, 17.594], [3.782, 8.016, 16.339], [10.171, 1.582, 17.543], [4.539, 1.691, 17.262], [4.762, 8.36, 15.824], [7.074, 5.232, 14.184], [8.815, 3.787, 19.074], [6.628, 1.233, 17.079], [9.475, 9.597, 17.286], [2.875, 2.75, 16.867], [5.187, 3.114, 18.549], [2.903, 5.305, 14.869], [10.16, 1.077, 20.964], [4.054, 5.426, 14.816], [1.753, 5.181, 14.899], [0.005, 3.139, 14.19], [3.052, 0.743, 21.088], [9.809, 3.903, 13.677]]}, "structure_after_r2SCAN": {"cell_angstrom": [10.5, 10.5, 30.0], "elements": "O Si O O O O Si O O O Si O O Si O O Si Si Si O O Si O O O Si Si O Si O O O Si O O Si Si O O Si O Si O Si O O O O Si Si O O Si O O Si O O Si O O O O O O O Si O O O Si O O O Hf O O O O O Hf O O Hf O O Hf O O O Hf O O O Hf O O O Hf O Hf O O O O O O O O O O O Hf O O Hf Hf Hf O O Hf O O Hf Hf Hf Hf Hf Hf Hf O O O Hf Hf Hf O O O O O O Hf O O O Ta O O Ta C O Ta C O Ta O O O O O O O C O O O C O O", "tags": "01001000101100110111010010110011010010011000100000010010000101110110111111221222111211221221211221211122211212222211212222212122211111112111121211111111111111111111111111", "positions_angstrom": [[7.891, 5.193, 6.321], [9.342, 1.8, 10.38], [6.822, 0.282, 8.051], [1.609, 0.13, 8.001], [1.863, 1.578, 10.287], [0.536, 1.276, 5.88], [8.693, 3.921, 6.985], [8.406, 7.182, 8.022], [3.53, 8.988, 11.952], [0.491, 7.145, 7.915], [8.811, 4.697, 10.093], [7.818, 1.701, 9.862], [2.058, 3.404, 5.371], [9.74, 7.282, 8.961], [9.679, 6.1, 10.105], [7.062, 8.935, 9.936], [4.563, 2.6, 8.26], [2.38, 7.983, 11.387], [3.257, 5.107, 11.464], [7.286, 5.011, 10.574], [5.439, 8.671, 7.754], [9.987, 9.354, 11.166], [3.94, 5.146, 5.232], [1.858, 6.798, 5.642], [3.026, 5.22, 9.855], [4.308, 0.776, 5.931], [6.017, 5.967, 10.941], [0.927, 8.719, 11.656], [6.03, 9.64, 8.905], [7.02, 7.79, 5.848], [6.06, 9.802, 12.234], [3.938, 1.1, 11.885], [7.302, 1.797, 8.317], [9.846, 8.742, 9.661], [4.41, 7.724, 5.486], [0.564, 7.515, 6.318], [7.117, 8.688, 11.544], [9.622, 7.086, 5.69], [4.414, 2.258, 5.182], [3.168, 2.234, 11.011], [9.834, 0.506, 11.276], [1.221, 1.483, 8.804], [6.127, 2.892, 8.357], [3.434, 6.524, 5.968], [4.866, 5.181, 11.785], [3.928, 3.719, 7.305], [5.436, 10.142, 5.574], [4.317, 1.161, 7.523], [8.194, 6.815, 6.442], [3.628, 3.622, 5.716], [8.135, 2.38, 7.033], [2.52, 6.47, 12.063], [0.884, 2.815, 6.3], [3.536, 6.479, 7.578], [10.134, 1.552, 8.998], [1.424, 10.497, 6.379], [8.848, 4.271, 8.546], [2.868, 0.084, 5.643], [5.616, 8.594, 6.137], [9.447, 3.38, 10.874], [0.703, 9.109, 6.061], [6.583, 7.199, 11.831], [2.8, 3.585, 11.862], [4.85, 10.158, 9.909], [10.112, 3.799, 6.212], [4.09, 2.658, 9.774], [3.649, 6.55, 9.159], [1.507, 2.741, 7.816], [5.224, 6.572, 9.638], [8.664, 8.863, 11.996], [4.571, 10.148, 11.522], [2.777, 7.782, 9.806], [7.516, 8.687, 14.652], [8.76, 8.225, 19.506], [10.103, -0.346, 22.868], [8.355, 9.038, 22.581], [3.355, 2.316, 20.444], [6.603, 8.716, 24.392], [8.354, 6.314, 22.389], [8.351, 1.064, 22.381], [6.817, 0.084, 14.636], [5.052, 4.941, 18.604], [8.201, 0.269, 18.767], [4.852, 7.568, 23.97], [0.199, 5.134, 18.222], [4.979, 0.805, 14.951], [1.352, 7.57, 23.973], [1.352, 3.792, 22.583], [5.029, -0.261, 18.748], [4.852, 9.039, 22.578], [8.352, 2.315, 23.967], [6.717, 2.381, 20.295], [8.353, 3.789, 22.581], [0.968, 1.247, 14.695], [8.21, 6.397, 20.296], [3.104, 1.023, 24.337], [3.107, 6.274, 24.346], [7.516, 3.419, 16.794], [6.602, 4.903, 22.872], [8.828, 5.921, 15.967], [3.007, 9.154, 18.863], [1.626, 0.428, 18.543], [4.85, 3.791, 22.582], [6.599, 6.275, 24.34], [6.602, 1.023, 24.335], [2.918, 5.14, 20.639], [8.009, 5.349, 18.541], [4.849, 6.316, 22.386], [6.716, 2.06, 12.892], [4.85, 1.065, 22.381], [10.099, 1.022, 24.34], [1.352, 9.04, 22.58], [3.102, -0.346, 22.866], [1.349, 6.318, 22.391], [6.434, 7.484, 20.241], [8.718, 1.63, 20.333], [8.354, 7.568, 23.972], [8.341, 1.492, 16.994], [3.101, 8.716, 24.393], [1.349, 1.067, 22.383], [4.851, 2.315, 23.967], [10.104, 8.714, 24.396], [10.1, 6.272, 24.349], [1.062, 4.513, 19.96], [10.102, 4.905, 22.875], [1.649, 1.39, 20.359], [1.351, 2.318, 23.969], [6.604, -0.348, 22.865], [3.101, 4.906, 22.874], [10.169, 9.501, 18.674], [0.044, 2.7, 20.63], [3.998, 7.569, 19.203], [6.539, -0.205, 20.799], [6.548, 3.753, 18.733], [4.743, 6.072, 20.177], [5.021, 1.226, 20.231], [6.602, 3.464, 24.395], [6.645, 5.016, 20.708], [9.953, 5.329, 20.754], [3.52, -0.777, 16.916], [2.96, 7.018, 15.777], [10.102, 3.463, 24.397], [6.8, 9.112, 19.181], [3.1, 3.464, 24.397], [1.202, 8.352, 18.854], [1.53, 2.956, 18.635], [9.224, 4.533, 17.243], [10.306, 3.072, 16.447], [6.809, 7.936, 17.395], [8.118, 7.71, 16.158], [7.097, 3.109, 13.259], [8.332, 1.21, 14.96], [1.225, 1.869, 17.184], [3.807, 7.625, 15.268], [10.19, 0.624, 17.174], [4.62, 0.736, 16.836], [4.66, 8.182, 14.7], [7.459, 4.158, 13.575], [8.809, 2.816, 18.677], [6.677, 0.213, 16.636], [9.483, 8.64, 16.863], [2.977, 1.823, 16.528], [5.276, 2.12, 18.128], [3.495, 4.225, 15.066], [10.181, 0.078, 20.529], [4.644, 4.3, 15.19], [2.345, 4.171, 14.899], [0.368, 2.021, 14.058], [3.072, -0.266, 20.655], [10.339, 2.778, 13.372]]}, "run_times": ["melt and quench of 2 cells with the learned potential PET-MAD, 64 runs (170 atoms): 2,721 to 7,234 s each on 4 vCPUs (AMD EPYC, Intel Xeon).", "r²SCAN relaxation, 125 runs (170 atoms): 143 to 1,451 s each on 16 vCPUs (AMD EPYC, Intel Xeon).", "HSE06 single point, 4 runs (170 atoms): 526 to 774 s each on 16 vCPUs (AMD EPYC, Intel Xeon)."]}